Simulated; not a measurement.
{"formula": "ScGaO3", "space_group": "P6_3cm", "property": "dielectric response", "method": {"name": "r²SCAN perturbation theory, at 0 K", "program": "our DFT code", "known_error": "In our tests against measurements, in r²SCAN, electronic permittivities under 5, in transition metals' compounds, were typically 10% off (4 crystals), and static ones under 20 were 4% off (85, mostly measured at room temperature)."}, "notes": ["The indices and the reflectance, at normal incidence, hold well below the gap and above the vibrations, and the polarisability is by Clausius and Mossotti's relation. A single permittivity is a mean over directions, and the single index and the reflectance follow from the mean electronic permittivity. The principal indices are listed lowest first, and the birefringence is their spread.", "Tensors have x along a and y in the plane of a and b, and a Born tensor is that of the atom at its site's listed position, with a row for each direction of the field. An element's sites are numbered in the structure's order.", "The listed frequencies are harmonic, at Γ and transverse, with each degenerate set given once. Stability away from Γ wasn't calculated.", "The static permittivity is for a cell that keeps its shape, so it leaves out any part from a piezoelectric strain.", "The remaining notes are on the crystal's structure and ground state.", "The gap in r²SCAN is typically 20 to 30% too narrow, by our tests."], "caution": "The crystal's structure or ground state is in some doubt; see the notes after the results.", "values": {"static_permittivity": 14.8, "electronic_permittivity": 4.17, "ionic_permittivity": 10.6, "refractive_index": 2.04, "principal_refractive_indices": [2.031, 2.046, 2.046], "birefringence": 0.016, "reflectance_below_the_gap": 0.117, "electronic_polarisability_Å3_per_formula_unit": 6.66, "static_permittivity_tensor": [[14.5, 0, 0], [0, 14.5, 0], [0, 0, 15.5]], "electronic_permittivity_tensor": [[4.19, 0, 0], [0, 4.19, 0], [0, 0, 4.12]], "born_charges_e": [{"site": "Sc1", "mean": 3.72, "tensor": [[3.96, 0, 0], [0, 3.96, 0], [0, 0, 3.23]]}, {"site": "Sc2", "mean": 3.75, "tensor": [[4.05, 0.1, 0], [-0.1, 4.05, 0], [0, 0, 3.17]]}, {"site": "Ga", "mean": 3.11, "tensor": [[2.84, 0, -0.15], [0, 2.85, 0], [-0.07, 0, 3.64]]}, {"site": "O1", "mean": -2.16, "tensor": [[-2.19, 0, 0], [0, -2.19, 0], [0, 0, -2.09]]}, {"site": "O2", "mean": -2.14, "tensor": [[-2.21, -0.01, 0], [0.01, -2.21, 0], [0, 0, -2.01]]}, {"site": "O3", "mean": -2.37, "tensor": [[-2.37, 0, -0.19], [0, -2.39, 0], [-0.12, 0, -2.34]]}, {"site": "O4", "mean": -2.34, "tensor": [[-2.26, 0, -0.18], [0, -2.3, 0], [-0.1, 0, -2.45]]}], "infrared_active_frequencies_cm-1": [164, 200, 210, 213, 247, 287, 306, 309, 335, 344, 361, 391, 409, 423, 452, 458, 514, 534, 591, 611, 611, 670, 672], "permittivity_that_each_adds": [0.16, 0.8, 0.01, 0.01, 0.19, 0.02, 1.91, 0.02, 3.16, 2.49, 0.15, 0.51, 0.07, 0.31, 0.02, 0.03, 0.05, 0.42, 0.04, 0.0, 0.26, 0.0, 0.0], "other_optical_frequencies_cm-1": [115, 132, 145, 172, 186, 203, 205, 213, 237, 258, 285, 293, 302, 304, 312, 329, 338, 346, 361, 392, 394, 394, 427, 444, 449, 492, 534, 543, 546, 548, 584, 615, 669, 698, 718], "highest_polar_longitudinal_frequency_cm-1": 734}, "structure": {"cell": {"a": 5.719, "c": 11.507}, "sites": [["Sc", "2a", 0, 0, 0], ["Sc", "4b", "1/3", "2/3", 0.0386], ["Ga", "6c", 0.3339, 0, 0.2731], ["O", "2a", 0, 0, 0.2988], ["O", "4b", "1/3", "2/3", 0.2519], ["O", "6c", 0.306, 0, 0.106], ["O", "6c", 0.3611, 0, 0.438]], "relaxed_in": "r²SCAN", "starting_structure": "a calculated one from the Materials Project"}, "ground_state": {"method": "r²SCAN", "program": "our DFT code", "energy_above_hull_meV_per_atom": 0, "magnetic_order": "none"}, "notes_on_the_results": {"notes": ["Of the 10.6 that the ions add to the mean permittivity, 3.16 comes from the vibration at 335 cm⁻¹ (kinetic energy 67% O and 26% Sc), 2.49 from that at 344 cm⁻¹ (50% O, 37% Sc and 13% Ga) and 1.91 from that at 306 cm⁻¹ (64% O and 32% Sc). The lowest vibration that adds 0.1 or more is at 164 cm⁻¹ (46% Ga, 44% Sc and 10% O), and adds 0.16. The polar vibrations' mean frequency, weighted by what each adds and taken over inverse squares, is 313 cm⁻¹.", "The lowest optical vibration's kinetic energy is 74% Ga, 16% O and 10% Sc, and the highest one's 86% O.", "The remaining notes are on the crystal's structure and ground state.", "Only estimates put some other structures of this formula higher, so one may still be lower. They rest partly on a stored DFT result in VASP's r²SCAN, shifted by a fit to the scale of our DFT code's r²SCAN, and partly on a structure that a learned potential relaxed, and DFT didn't."]}, "run_times": {"this_property": ["Our DFT code, r²SCAN DFPT Γ-point phonons, permittivity and Born charges with their ground state (30 atoms, 32 k-points, further k-points of its own for the field's response): 2.0 min on 16 vCPUs (AMD EPYC)."]}}